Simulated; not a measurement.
{"formula": "Fe5Co", "space_group": "P-3m1", "property": "surface energy and work function", "of": {"face": "(1 0 -1 0)", "termination": "2 Fe, with FeCo at 1.16 Å beneath it as cut"}, "method": {"name": "r²SCAN on a slab", "program": "dft", "known_error": "In our r²SCAN tests on four faces of Fe and Ni, work functions were 0.25 to 1.0 eV too low, and Fe's mean surface energy matched measurement; other magnets' are untested."}, "notes": ["The slab was started in the crystal's magnetic order, and no other was tried at the face.", "The surface stress is rough: in our test on one face of a metal, it went from 0.8 to 1.9 N/m with the mesh and the thickness.", "The moments are sizes, for each element's outermost atoms, however deep those lie. Each is within a sphere whose radius is about 0.4 of its atom's shortest bond, so a change in that bond at the face changes the value by that alone.", "The cut breaks 60.5 Fe–Fe (2.46 to 2.86 Å) and 20.2 Fe–Co (2.46 to 2.86 Å) bonds per nm², for the two new faces together.", "The slab is bare and stoichiometric. A learned potential (PET-OMat) chose its cut and starting positions, from which r²SCAN relaxed it. A reconstruction may have been missed, and no other thickness was tried.", "The remaining notes are on the crystal's structure and ground state.", "r²SCAN puts the magnetic metals Cr, Fe and Co too low in energy beside many of their compounds, so one that has been made can seem unstable, most of all where that element is among its competing phases.", "r²SCAN can give a metal moments that are too large, or that the real one lacks, and can choose the wrong order."], "caution": "The crystal's structure or ground state is in some doubt; see the notes after the results.", "structure": {"cell": {"a": 4.032, "c": 4.921}, "sites": [["Fe", "1a", 0, 0, 0], ["Fe", "2d", "1/3", "2/3", 0.1607], ["Fe", "2d", "1/3", "2/3", 0.6619], ["Co", "1b", 0, 0, 0.5]], "relaxed_in": "r²SCAN", "starting_structure": "a calculated one from the Alexandria database", "slab": {"atoms": 18, "thickness_A": 10.5, "surface_cell": {"a": 4.03, "b": 4.92, "gamma": 90.0}}}, "values": {"surface_energy_J_per_m2": 2.71, "work_function_eV": 4.04, "tensile_surface_stress_averaged_over_directions_N_per_m": 2.3, "outer_atoms_move_out_from_slab_middle_A": {"Fe": -0.06}, "moment_within_spheres_of_topmost_atoms_μB": {"Fe": 3.04, "Co": 1.96}, "their_moment_within_spheres_in_the_crystal_μB": {"Fe": 2.79, "Co": 1.95}}, "ground_state": {"method": "r²SCAN", "program": "dft", "energy_above_hull_meV_per_atom": 12, "magnetic_order": "ferromagnetic"}, "notes_on_the_results": {"notes": ["The remaining notes are on the crystal's structure and ground state.", "Another structure of this formula, one from Alexandria in space group Cmmm, lies 7 meV per atom below the crystal."]}, "run_times": {"this_property": ["The learned potential PET-OMat, first guess at the structure, which DFT may not use (6 atoms): 7 s on 4 vCPUs (Intel Xeon).", "The learned potential PET-OMat, screening and relaxations of candidate slabs, 4 runs (at most 96 atoms): from 26 s (1 face) to 2.0 min (14 faces) on 16 vCPUs, summing to 3.4 min.", "r²SCAN relaxation in a fixed cell, 3 runs (spin-polarised, cell with vacuum): from 67 s (18 atoms, 72 k-points, 5 steps) to 3.1 min (36 atoms, 48 k-points, 4 steps) on 16 vCPUs (Intel Xeon), summing to 5.4 min.", "r²SCAN single point, 6 runs (spin-polarised): from 20 s (6 atoms, 14×14×14 k-mesh) to 3.6 min (36 atoms, 88 k-points, cell with vacuum) on 16 vCPUs (Intel Xeon), summing to 8.5 min.", "Together these used 4.6 vCPU-hours.", "These runs were for 3 cuts of its faces together."]}}